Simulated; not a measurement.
{"formula": "C8H9N3O3", "space_group": "P2_1", "property": "effective masses", "method": {"name": "r²SCAN+rVV10 without spin–orbit coupling or phonons, as the bare bands' conductivity masses, averaged over each edge's carriers at 300 K", "program": "The DFT code and BoltzTraP2 26.3.1"}, "notes": ["A carrier's mass is the harmonic mean over directions.", "The distance to the next band is the least at one k-point, among the states within 0.1 eV of the edge.", "A density-of-states mass gives the effective density of states at 300 K, and can lie under the conductivity mass where a band isn't parabolic.", "Values are capped at 50 mₑ. A heavier mass is only rough, and the interpolation's noise can make it far too light.", "Coordinates of k are in the reciprocal axes of the conventional cell."], "caution": "The crystal's structure or ground state is in some doubt; see the notes after the results.", "values": {"electron_mass_mₑ": 11, "electron_masses_by_direction_mₑ": {"along a": 5.5, "along b": 14, "normal to the ab plane": 48}, "electron_density_of_states_mass_mₑ": 8.6, "effective_density_of_conduction_states_at_300_K_per_cm3": 6.3e+20, "conduction_bottom_at": "zone-boundary point k = (0.5, 0, −0.5)", "distance_to_the_next_conduction_band_eV": 0.0, "hole_mass_mₑ": 4.4, "hole_masses_by_direction_mₑ": {"along b": 2.3, "along a": 4.0, "normal to the ab plane": "over 50"}, "hole_density_of_states_mass_mₑ": 4.3, "effective_density_of_valence_states_at_300_K_per_cm3": 2.3e+20, "valence_top_at": "zone-boundary point k = (0.5, 0, 0)", "distance_to_the_next_valence_band_eV": 0.27}, "structure": {"cell": {"a": 6.463, "b": 4.968, "c": 12.904, "beta": 94.6}, "sites": [["C", "2a", 0.004, 0.0137, 0.3792], ["C", "2a", 0.035, 0.8379, 0.2982], ["C", "2a", 0.0637, 0.9684, 0.8255], ["C", "2a", 0.1118, 0.1445, 0.7358], ["C", "2a", 0.1766, 0.5, 0.5694], ["C", "2a", 0.1869, 0.0459, 0.9259], ["C", "2a", 0.2923, 0.1356, 0.6816], ["C", "2a", 0.3249, 0.3091, 0.5997], ["H", "2a", 0.1002, 0.4988, 0.1615], ["H", "2a", 0.1216, 0.163, 0.4009], ["H", "2a", 0.0879, 0.7557, 0.8097], ["H", "2a", 0.1754, 0.8518, 0.2577], ["H", "2a", 0.2012, 0.6351, 0.5056], ["H", "2a", 0.2102, 0.6482, 0.9698], ["H", "2a", 0.3094, 0.0839, 0.1067], ["H", "2a", 0.4663, 0.2919, 0.5607], ["H", "2a", 0.4911, 0.8694, 0.0866], ["O", "2a", 0.226, 0.2848, 0.9491], ["O", "2a", 0.4097, 0.408, 0.3539], ["O", "2a", 0.4521, 0.811, 0.7883], ["N", "2a", 0.2411, 0.8433, 0.9895], ["N", "2a", 0.3341, 0.8866, 0.0904], ["N", "2a", 0.4557, 0.9388, 0.7073]], "relaxed_in": "r²SCAN+rVV10", "starting_structure": "a measured one from the Crystallography Open Database"}, "ground_state": {"method": "r²SCAN+rVV10", "program": "dft", "energy_above_hull_meV_per_atom": 366, "magnetic_order": "none"}, "notes_on_the_results": {"notes": ["The valence band comes within 0.02 eV of its top at the zone-boundary point k = (0.5, 0, −0.5) too.", "Holes, whose edge lies at the zone-boundary point k = (0.5, 0, 0): 2.31 mₑ along b, 4.05 along a and 3900 normal to the ab plane, with a harmonic mean of 4.41. Their band comes within 0.02 eV of that edge at the zone-boundary point k = (0.5, 0, −0.5), where the gap counts as direct. Their density-of-states mass, with all bands and valleys, is 4.33 mₑ. At the edge's own wavevector, the next band lies 0.37 eV lower. Among the states within 0.1 eV of the edge, that vertical distance falls to about 0.27 eV.", "The remaining notes are on the crystal's structure and ground state.", "Its volume ends 6% smaller than in the measured structure from which it began. The calculation leaves out thermal and zero-point expansion.", "In our tests on crystals of molecules, so narrow a gap in r²SCAN+rVV10 was typically 25 to 40% narrower than HSE06's, which may itself be too narrow."], "on_the_method": {"known_error": "We have no test on crystals of molecules or on bands as narrow as its electrons' and holes', whose masses depend strongly on the functional, and whose real carriers often hop as small polarons."}}, "run_times": {"this_property": ["r²SCAN+rVV10 single point with band energies, 5 runs (46 atoms, 24 k-points): from 14 s (bands at 46 k-points) to 52 s (bands at 320 k-points) on 16 vCPUs (AMD EPYC), summing to 2.8 min.", "BoltzTraP2, band interpolation and Boltzmann transport (46 atoms, 4 bands, 359 irreducible k-points): 6 s on 4 vCPUs (AMD EPYC).", "Together these used 46 vCPU-minutes."]}}